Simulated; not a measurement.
{"formula": "CaMoO4", "space_group": "I4_1/amd", "property": "Bader charges", "method": {"name": "r²SCAN, with Bader's analysis of the density", "program": "our DFT code", "known_error": "In our tests on over 100 crystals, our DFT code's and VASP's mean charges of an element differed by 0.01 e in the median, and by about 0.3 e at most, in perchlorates, where our DFT code's match a calculation with all the electrons."}, "notes": ["A Bader charge is not an oxidation state: in a salt it's usually smaller, and in an alloy it also counts how the atoms share the space.", "Our own script averages the atoms' charges, and gives any maximum of the density on a bond between two like atoms of a non-metal or metalloid to those atoms.", "The remaining notes are on the crystal's structure and ground state.", "In a wide-gap oxide of Ti, V, Nb, Ta, Mo or W, the gap in r²SCAN is typically 0 to 15% below the measured edge of absorption, by our tests."], "caution": "The crystal's structure or ground state is in some doubt; see the notes after the results.", "values": {"mean_charges_e": {"Ca": 1.67, "Mo": 2.7, "O": -1.09}, "mean_basin_volumes_Å3": {"Ca": 11.8, "Mo": 10.9, "O": 16.7}}, "structure": {"origin_choice": 2, "cell": {"a": 7.358, "c": 6.599}, "sites": [["Ca", "4a", 0, 0.75, 0.125], ["Mo", "4b", 0, 0.25, 0.375], ["O", "16h", 0, 0.0615, 0.2095]], "relaxed_in": "r²SCAN", "starting_structure": "a guess, made by putting other elements into another crystal's structure, and relaxing or resizing it with learned potentials"}, "ground_state": {"method": "r²SCAN", "program": "our DFT code", "energy_above_hull_meV_per_atom": 43, "magnetic_order": "none"}, "notes_on_the_results": {"notes": ["The remaining notes are on the crystal's structure and ground state.", "The crystal lies 43 meV per atom above another structure of this formula, a measured one (COD 1570754) in space group I4_1/a."]}, "run_times": {"this_property": ["Our DFT code, r²SCAN single point with Bader charges (12 atoms, 6×6×6 k-mesh): 9 s on 4 vCPUs (AMD EPYC)."]}}